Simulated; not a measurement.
{"formula": "La2Mo2O9", "space_group": "P1", "property": "Seebeck coefficient against doping and temperature", "of": {"carriers": "holes"}, "method": {"name": "Boltzmann equation at a constant relaxation time, on HSE06's bands with spin–orbit coupling, as our own script fitted them to its levels and r²SCAN's", "program": "The DFT code and BoltzTraP2 26.3.1", "known_error": "In our only tests with gaps over 1 eV in r²SCAN, on three oxides and TiCoSb, whose gaps reach 2.2 eV, it fell short of all 14 measured coefficients, typically by a third."}, "notes": ["BoltzTraP2 interpolated the bands from 188 k-points that symmetry leaves distinct, and misses further points near the edges by about 1 meV.", "Each mass is that of one parabolic band with as many holes and the same conductivity or Seebeck coefficient.", "While one sign of carrier conducts, the coefficient depends on how the relaxation time changes with energy, and not on its length. The second set of values has scattering in proportion to the density of states, which in doped crystals missed measurements by more, nearly always falling short, and sometimes had the wrong sign.", "The highest power factor is sought among the dopings of 10¹⁷ to 10²¹ per cm³ that give the coefficient the carriers' own sign, and leave the Fermi level within 0.5 eV of the gap.", "Doping only moves the Fermi level in the static crystal's bands, which is crude at 10²¹ per cm³. Phonon drag and polarons are left out, and whether the crystal can be so doped or so heated isn't calculated.", "The remaining notes are on the crystal's structure and ground state.", "In a wide-gap oxide of Ti, V, Nb, Ta, Mo or W, the gap in r²SCAN is typically 0 to 15% below the measured edge of absorption, by our tests."], "caution": "Some of these results are doubtful; see the notes after them.", "values": {"net_doping_per_cm3": [1e+18, 1e+19, 1e+20, 1e+21], "seebeck_coefficient_microvolt_per_K": {"300 K": [684, 485, 288, 90], "600 K": [728, 530, 330, 127], "900 K": [756, 558, 359, 158]}, "seebeck_coefficient_with_scattering_by_density_of_states_microvolt_per_K": {"300 K": [646, 448, 258, 90], "600 K": [710, 512, 314, 110], "900 K": [736, 538, 339, 135]}, "seebeck_coefficient_by_axis_microvolt_per_K": {"best conducting": {"300 K": [690, 492, 294, 89], "600 K": [724, 526, 326, 118], "900 K": [746, 548, 349, 144]}, "second": {"300 K": [630, 432, 236, 84], "600 K": [746, 548, 354, 204], "900 K": [834, 636, 440, 252]}, "third": {"300 K": [638, 440, 246, 102], "600 K": [776, 578, 381, 194], "900 K": [806, 607, 409, 217]}}, "conductivity_over_relaxation_time_1e18_per_ohm_m_s": {"300 K": [0.0086, 0.086, 0.85, 7.3], "600 K": [0.0064, 0.063, 0.63, 5.3], "900 K": [0.0045, 0.045, 0.44, 3.8]}, "conductivity_over_relaxation_time_by_axis_1e18_per_ohm_m_s": {"best conducting": {"300 K": [0.023, 0.23, 2.3, 20], "600 K": [0.017, 0.17, 1.7, 14], "900 K": [0.012, 0.12, 1.2, 9.7]}, "second": {"300 K": [0.0017, 0.017, 0.16, 0.84], "600 K": [0.0011, 0.011, 0.1, 0.94], "900 K": [0.00096, 0.0096, 0.096, 0.96]}, "third": {"300 K": [0.0012, 0.012, 0.11, 0.63], "600 K": [0.00088, 0.0088, 0.087, 0.77], "900 K": [0.0008, 0.008, 0.079, 0.73]}}, "fermi_level_below_the_valence_band_top_eV": {"300 K": [-0.14, -0.08, -0.02, 0.06], "600 K": [-0.34, -0.22, -0.1, 0.04], "900 K": [-0.56, -0.38, -0.2, -0.01]}, "conductivity_mass_in_electron_masses": {"300 K": [3.3, 3.3, 3.3, 3.8], "600 K": [4.4, 4.4, 4.5, 5.3], "900 K": [6.3, 6.3, 6.4, 7.4]}, "seebeck_mass_in_electron_masses": {"300 K": [4.4, 4.4, 4.3, 3.2], "600 K": [3.1, 3.1, 3.0, 2.4], "900 K": [2.5, 2.5, 2.5, 2.2]}, "highest_power_factor_over_relaxation_time_1e10_W_per_m_K2_s": {"300 K": 9.5, "600 K": 10, "900 K": 10}, "doping_at_that_power_factor_per_cm3": {"300 K": 4e+20, "600 K": 5e+20, "900 K": 6e+20}, "seebeck_coefficient_at_that_power_factor_microvolt_per_K": {"300 K": 178, "600 K": 193, "900 K": 198}, "gap_of_these_bands_eV": 4.14}, "structure": {"cell": {"a": 7.049, "b": 7.21, "c": 7.323, "alpha": 93.56, "beta": 90.48, "gamma": 88.6}, "sites": [["La", "1a", 0, 0, 0], ["La", "1a", 0.2243, 0.4189, 0.3032], ["La", "1a", 0.5139, 0.2349, 0.8321], ["La", "1a", 0.744, 0.7601, 0.5812], ["Mo", "1a", 0.0463, 0.4173, 0.7728], ["Mo", "1a", 0.1914, 0.9126, 0.4744], ["Mo", "1a", 0.5294, 0.7876, 0.0215], ["Mo", "1a", 0.7017, 0.2966, 0.3609], ["O", "1a", 0.0478, 0.0057, 0.6553], ["O", "1a", 0.1965, 0.3296, 0.9676], ["O", "1a", 0.212, 0.0704, 0.3015], ["O", "1a", 0.2578, 0.3506, 0.6272], ["O", "1a", 0.3657, 0.681, 0.1657], ["O", "1a", 0.3533, 0.9614, 0.9479], ["O", "1a", 0.4094, 0.8444, 0.5642], ["O", "1a", 0.5364, 0.256, 0.1753], ["O", "1a", 0.5798, 0.5974, 0.8576], ["O", "1a", 0.5673, 0.4993, 0.4459], ["O", "1a", 0.6667, 0.1195, 0.5116], ["O", "1a", 0.7178, 0.8383, 0.1839], ["O", "1a", 0.7033, 0.9432, 0.8522], ["O", "1a", 0.8563, 0.2843, 0.8597], ["O", "1a", 0.9132, 0.2711, 0.2247], ["O", "1a", 0.9069, 0.4335, 0.5476], ["O", "1a", 1.02, 0.6583, 0.8346], ["O", "1a", 1.0519, 0.7246, 0.3853]], "relaxed_in": "r²SCAN", "starting_structure": "a calculated one from the Materials Project"}, "ground_state": {"method": "r²SCAN", "program": "dft", "energy_above_hull_meV_per_atom": 18, "magnetic_order": "none"}, "notes_on_the_results": {"notes": ["The bands are r²SCAN's, corrected by a fit to HSE06's own levels at 37 k-points. Near the edges the fit misses a point that is left out of it by about 3 meV, on average.", "The bands have a gap of 4.14 eV, against a gap of 3.10 eV in r²SCAN with spin–orbit coupling. HSE06 places f bands only roughly, so these results would be unreliable if the narrow f bands of La lay near a band edge, which this calculation doesn't tell.", "Within 0.3 eV of their top, the valence bands have maxima at Γ (one valley) and at a point near k = (0.3, −0.02, 0.02) (2 valleys, 0.19 eV lower). Here k is in the reciprocal axes of the conventional cell. Valleys with a barrier of under 15 meV between them count as one.", "The values without an axis are for grains of all orientations side by side. In so low a symmetry the axes are the conductivity's principal ones, which are found anew at each doping and temperature. It can conduct under 5% as well along the second and along the third as it does at best, so the coefficient there is of little use.", "The remaining notes are on the crystal's structure and ground state.", "The crystal's relaxation moved far from the starting structure.", "Another structure of this formula, one built by analogy in space group P-1, lies 18 meV per atom below the crystal."]}, "run_times": {"this_property": ["r²SCAN+SOC single point with band energies, 6 runs (26 atoms, 36 k-points): from 27 s (bands at 7 k-points) to 2.4 min (bands at 51 k-points) on 16 vCPUs, summing to 6.5 min.", "Gaussian-process model of a hybrid's correction to the bands, 3 runs: 2 to 3 s each on 4 vCPUs (AMD EPYC), summing to 8 s.", "HSE06+SOC single point with band energies, 4 runs (26 atoms, 12 k-points, light settings): from 3.1 min (bands at 6 k-points) to 4.9 min (bands at 9 k-points) on 32 vCPUs (Intel Xeon), summing to 15 min.", "BoltzTraP2, band interpolation and Boltzmann transport (26 atoms, 44 bands, 188 irreducible k-points): 11 s on 4 vCPUs (AMD EPYC).", "BoltzTraP2, band interpolation and search for valleys (26 atoms, 44 bands, 188 irreducible k-points): 3 s on 4 vCPUs (AMD EPYC).", "Together these used 9.9 vCPU-hours."]}}